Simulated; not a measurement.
{"formula": "Ge2VSe4", "space_group": "R-3m", "property": "magnetocrystalline anisotropy and orbital moments", "method": {"name": "r²SCAN with spin–orbit coupling, in the projected form, by second variation, summed by tetrahedra", "program": "dft", "known_error": "On 20 ferromagnetic metals in our tests, given their measured structures and orders, it had the measured easy direction for 16 and the anisotropy constant within a factor of two for 10, but another order can reverse its sign. r²SCAN has no unique form for spins that can tilt. On 60 random magnets with small cells, in the DFT code but with smearing, older PAW data and coarser k-meshes, the spin–orbit part in its multicollinear form, which we trust less, differed from the projected form's by a median of 21%, and had the other sign for 6. In the projected form, second variation came within 10% of self-consistent runs for 56 of the 58 of those that had both."}, "notes": ["The anisotropy is for 0 K, and includes the dipolar energy. We haven't tested the orbital moments against measurements.", "An element's sites are numbered as they come in the structure.", "The remaining notes are on the crystal's structure and ground state.", "Without a U, r²SCAN+rVV10 can turn an insulating sulfide or selenide with moments into a metal, as r²SCAN did GaV₄S₈ in our tests, though most such metals had no gap in HSE06 either.", "r²SCAN+rVV10 can give a metal moments that are too large, or that the real one lacks, and can choose the wrong order."], "caution": "The crystal's structure or ground state is in some doubt; see the notes after the results.", "structure": {"cell": {"a": 3.657, "c": 39.89}, "sites": [["Ge", "6c", 0, 0, 0.241], ["V", "3a", 0, 0, 0], ["Se", "6c", 0, 0, 0.1273], ["Se", "6c", 0, 0, 0.3695]], "relaxed_in": "r²SCAN+rVV10", "starting_structure": "a calculated one from the Alexandria database"}, "values": {"anisotropy_constant_MJ_per_m3": 0.11, "anisotropy_energy_meV_per_magnetic_atom": 0.1, "easy_axis": "b", "hard_axis": "[1 0.50 −0.41]", "direction_is_clear_of_the_k_point_error": true, "orbital_moments_μB": {"spins along b": {"V": -0.031, "Se2": 0.005}, "spins along [1 0.50 0.02]": {"V": -0.025, "Se2": 0.006}}}, "ground_state": {"method": "r²SCAN+rVV10", "program": "dft", "energy_above_hull_meV_per_atom": 41, "magnetic_order": "antiferromagnetic"}, "notes_on_the_results": {"notes": ["In the calculated order, spins are parallel out to 13.18 Å, and opposed in all of the V–V pairs at 13.46 Å and in all at 13.95 Å. The real crystal's pattern can be another.", "Spin–orbit coupling is added to the collinear state by second variation. In r²SCAN the spin moments within atomic spheres are V ±1.76, Se2 ±0.11 μB.", "The easiest direction is b. Spins along [1 0.50 0.02] cost 0.103 meV per magnetic atom more, and along [1 0.50 −0.41], the hardest, 0.192. The barrier between the first two is K = 0.107 MJ/m³, to within about 0.013 from the k-points and how they are summed. The order has less symmetry than the crystal, and these directions are for one of its domains.", "In meV per magnetic atom, the energy along [1 0.50 0.02] less that along b is made of +0.077 from spin–orbit coupling in second variation with smearing, +0.025 from removing the smearing and +0.001 from the dipolar fields between the atoms (without a sample's shape). Half the change in each element's spin–orbit energy is Ge −0.007, V +0.041, Se +0.039. That splits what two elements cause together equally between them, and would add up to the first part if second order were exact.", "Orbital moments are means over a site's atoms, projected on orthogonalised (Löwdin) atomic orbitals, in second variation, and positive where parallel to the atom's spin.", "The dipolar part is summed over the spin density of the run without spin–orbit coupling. It leaves out each atom's field on itself, taking an atom to be all the points that lie nearest to it.", "In its projected form, r²SCAN sees the spin density only along the direction that is being tested, so a tilt of the spins away from that direction has no exchange field.", "The finest k-mesh has 1,600 points. The directions' energies are summed on it by tetrahedra, which have no smearing but converge more slowly with the k-mesh. The density, the spin and orbital moments and the elements' shares have a Gaussian smearing of 0.1 eV. The PAW data and the cutoff, of 495 eV, are the defaults of the DFT code.", "The remaining notes are on the crystal's structure and ground state.", "A distortion to a lower symmetry strains the crystal by up to 0.8% and shifts atoms by up to 0.03 Å, which is averaged out in the structure that is given."]}, "run_times": {"this_property": ["r²SCAN single point (14 atoms, 200 k-points, spin-polarised): 2.9 min on 16 vCPUs (Intel Xeon).", "NumPy and SciPy, dipolar sum over the spin density: 3 s on 16 vCPUs (Intel Xeon).", "r²SCAN single point with force-theorem magnetic anisotropy, continued from the converged state, 2 runs (14 atoms, 200 k-points, spin-polarised): 97 s and 9.8 min (1,600-point k-mesh for the non-self-consistent bands) on 16 vCPUs (Intel Xeon).", "Together these used 3.8 vCPU-hours."]}}